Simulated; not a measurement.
{"formula": "CoPtZn2", "space_group": "P4/mmm", "property": "magnetic ground state among collinear orders", "method": {"name": "r²SCAN", "program": "dft", "known_error": "On metals of V to Ni other than oxides and halides in our tests, it told rightly whether a magnet has a net moment or is an antiferromagnet in 82 of 96, made strong magnets' net moments 14% too large on average, and gave moments to 13 of 22 that have no magnetic order. Its competing phases and elements may have used any of our builds. Put on one zero, their energies agreed within 0.13 meV per atom in nine of ten, but about one magnetic run in fifty ended in another state."}, "notes": ["The moments are spins alone, and a site's is that within a sphere whose radius is about 0.4 of its atom's shortest bond.", "The values with spin–orbit coupling rest on a further run, with no atom moved and the spins started along c. All the others leave it out.", "r²SCAN puts the magnetic metals Cr, Fe and Co too low in energy beside many of their compounds, so one that has been made can seem unstable, most of all where that element is among its competing phases.", "Plain r²SCAN's moments in the antiferromagnetic metals that we tested were about right where the measured ones are large, but 1 to 2 μB too high where those are about 2 μB or less. Plain r²SCAN also gives moments, small or large, to many metals that have no magnetic order."], "caution": "Some of these results are doubtful; see the notes after them.", "values": {"magnetic_order": "antiferromagnetic", "kind_of_order_is_decided_in_this_method": true, "net_moment_μB_per_formula_unit": 0.0, "site_moments_μB": {"Co": [1.76, -1.76]}, "with_spin_orbit": {"sizes_of_spin_moments_μB": {"Co": 1.76}}, "without_it_on_the_same_k_points": {"sizes_of_spin_moments_μB": {"Co": 1.77}}, "list_of_orders": [{"order": "spins opposed in none of the Co–Co pairs at 3.60 Å, 1/4 at 3.85 Å and half at 5.44 Å", "energy_meV_per_magnetic_atom": -4.0}, {"order": "the ground state's order (spins opposed in none of the Co–Co pairs at 3.60 Å, half at 3.85 Å and all at 5.44 Å)", "energy_meV_per_magnetic_atom": -3.1}, {"order": "parallel spins", "energy_meV_per_magnetic_atom": 0}, {"order": "spins opposed in none of the Co–Co pairs at 3.60 Å, half at 3.85 Å and half at 5.44 Å", "energy_meV_per_magnetic_atom": 13.3}, {"order": "spins opposed in all of the Co–Co pairs at 3.60 Å, none at 3.85 Å and none at 5.44 Å", "energy_meV_per_magnetic_atom": 86}]}, "structure": {"cell": {"a": 3.845, "c": 3.601}, "sites": [["Co", "1a", 0, 0, 0], ["Pt", "1c", 0.5, 0.5, 0], ["Zn", "2e", 0, 0.5, 0.5]], "relaxed_in": "r²SCAN", "starting_structure": "a calculated one from the Alexandria database"}, "ground_state": {"method": "r²SCAN", "program": "dft", "energy_above_hull_meV_per_atom": 74}, "notes_on_the_results": {"notes": ["By their coarse meshes of k-points, the list's energies can be several meV off.", "Another structure of this formula, one built by analogy with a form of RhPtZn₂, in space group Fm-3m, lies 13 meV per atom below the crystal.", "Spins are parallel out to 3.60 Å, and opposed in half of the Co–Co pairs at 3.85 Å and in half at 5.27 Å. The spins form alternating (100) layers, 3.8 Å apart.", "This is the lowest state found from nine collinear starts. The list's distances and energies, per Co, are from rougher runs with fewer k-points, on the structure relaxed from parallel spins. With the full k-points, and relaxed only where that promised a gain, this state lies 4.7 meV per Co below parallel spins. Relaxing this order promised next to no gain, so its structure is the one to which the parallel start relaxed. The order that is lowest in the list ends 3.1 meV per Co above this one. The list leaves out further states, from +52 up."]}}